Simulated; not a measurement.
{"formula": "Sr2ZnGe3", "space_group": "P6_3/mmc", "property": "orbital make-up of the electronic states", "method": {"name": "r²SCAN, with Löwdin's projections of the states", "program": "our DFT code", "known_error": "In our tests on 61 crystals, our DFT code and VASP agreed within 0.05 eV on a centre and 1 point on a share nine times in ten, but another choice of orbitals often changes a share by 10 to 60% of itself, and typically moves a centre by 0.1 eV, or by 0.3 for an early metal's d and 0.7 for a metal's p."}, "notes": ["Our DFT code projects the states on free atoms' orbitals, made orthogonal by Löwdin's method, and our own script averages over energy, so counts and shares are approximate.", "A shell's centre is the mean energy of the middle 80% of its filled states, over all its element's atoms, and its marks are the means around their 10% and 90% points. Its count includes its share of the bonds, so a formally empty shell has one too.", "In our tests against measurement (in arXiv:1505.05245 and arXiv:2007.11150), r²SCAN put the d states of Zn and Cd 1.6 to 3.2 eV too high.", "Energies are from the Fermi level, and states are counted down to −17 eV. A shell may have gaps between its marks, so its centre is a mean and needn't be a level. Weight in a distant band can pull a mark far out, and the centre too.", "Densities of states are of both spins, and are converged to about 5%, except beside narrow peaks and in dips. Those at the Fermi level are averaged over about 0.1 eV, so beside a steep edge they take in its tail.", "The rest of the states lies in shells that aren't named, such as most elements' outer s, or in no orbital, as between the atoms. Most metals' empty p shells aren't projected on, so their neighbours' counts and shares take in part of that weight.", "The empty d shell of Sr is projected on for the shares, and not for the counts.", "The d shell of Sr is wide enough to take in part of the neighbours' states, so its weight at the Fermi level can be too high."], "caution": "The crystal's structure or ground state is in some doubt; see the notes after the results.", "structure": {"cell": {"a": 4.262, "c": 18.937}, "sites": [["Sr", "4e", 0, 0, 0.1312], ["Zn", "2c", "1/3", "2/3", 0.25], ["Ge", "2d", "1/3", "2/3", 0.75], ["Ge", "4f", "1/3", "2/3", 0.0249]], "relaxed_in": "r²SCAN", "starting_structure": "a calculated one, made by putting other elements into a structure from the Materials Project or the Crystallography Open Database and relaxing it with the learned potential PET-OMat"}, "values": {"filled_shells": {"Zn 3d": {"electrons_per_atom": 10.0, "centre_eV": -7.67, "lower_mark_eV": -7.9, "upper_mark_eV": -7.3}, "Ge 4s": {"electrons_per_atom": 1.6, "centre_eV": -8.73, "lower_mark_eV": -11.0, "upper_mark_eV": -4.5}, "Ge 4p": {"electrons_per_atom": 3.5, "centre_eV": -2.73, "lower_mark_eV": -6.5, "upper_mark_eV": -1.0}}, "states_at_the_fermi_level_per_eV_per_atom": 0.093, "mean_states_per_eV_per_atom_in_ranges_from_the_fermi_level": {"−1.5 to 0 eV": 0.32, "−0.3 to 0 eV": 0.099, "0 to 0.3 eV": 0.16, "0 to 1.5 eV": 0.38}, "shares_at_the_fermi_level_percent": {"Ge 4p": 56, "Sr 4d": 24, "Ge 4s": 11, "Zn 3d": 1, "the rest": 8}, "states_at_the_fermi_level_per_eV_per_atom_of_its_element": {"Sr 4d": 0.067, "Zn 3d": 0.006, "Ge 4s": 0.02, "Ge 4p": 0.11}}, "ground_state": {"method": "r²SCAN", "program": "our DFT code", "energy_above_hull_meV_per_atom": 3, "magnetic_order": "none"}, "notes_on_the_results": {"notes": ["Within 1.5 eV of the Fermi level the density of states, per eV and atom and averaged over about 0.1 eV, is highest (0.87) at −1.20 eV. It stays above half of that from −1.38 to −1.02 eV. Within 1.5 eV of the Fermi level it is lowest (0.079) at −0.05 eV.", "The remaining notes are on the crystal's structure and ground state.", "The ground state's bands, in r²SCAN, touch or overlap only slightly, and that functional can close a real gap."]}, "run_times": {"this_property": ["Our DFT code, r²SCAN single point with density of states, 2 runs (12 atoms, 300 k-points, 1,296-point k-mesh for the density of states): 25 to 26 s each on 16 vCPUs (AMD EPYC).", "Of these, the runs added for the analysis of the shells (methods run: r²SCAN) used 6.7 vCPU-minutes.", "Of these, the runs added for the analysis of the Fermi level (methods run: r²SCAN) used 6.9 vCPU-minutes.", "A calculation may also rest on runs that weren't added for it."]}}